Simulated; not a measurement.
{"formula": "MgPd4PtAs", "space_group": "P4/mmm", "property": "electric field gradients and quadrupole couplings", "method": {"name": "r²SCAN", "program": "dft", "known_error": "In our tests on 74 crystals, 83 quadrupole couplings of various elements lay typically 10% from the measured ones, and within 25% four times in five, though small ones can be far off."}, "notes": ["The gradients are for atoms at rest. Vzz is the tensor's principal value of largest size. A coupling is the size of eQVzz/h, for the isotope's tabulated quadrupole moment Q (Stone, IAEA, INDC(NDS)-0833, 2021).", "Spin–orbit coupling is left out, which can move the gradients at and beside Pt. In our tests it moved some heavy elements' by next to nothing, and Bi's in Bi₂Se₃ by over half."], "caution": "Some of these results are doubtful; see the notes after them.", "structure": {"cell": {"a": 3.966, "c": 7.008}, "sites": [["Mg", "1a", 0, 0, 0], ["Pd", "4i", 0, 0.5, 0.2847], ["Pt", "1c", 0.5, 0.5, 0], ["As", "1d", 0.5, 0.5, 0.5]], "relaxed_in": "r²SCAN", "starting_structure": "a calculated one from the Open Quantum Materials Database"}, "values": {"sites": {"Mg": {"Vzz_1e21_V_per_m2": 0.15, "asymmetry": 0.0, "isotope": "25Mg", "quadrupole_coupling_size_MHz": 0.7, "highest_NQR_line_MHz": 0.21}, "Pd": {"Vzz_1e21_V_per_m2": null}, "Pt": {"Vzz_1e21_V_per_m2": null}, "As": {"Vzz_1e21_V_per_m2": 2.46, "asymmetry": 0.0, "Vzz_axis": "along c", "isotope": "75As", "quadrupole_coupling_size_MHz": 18.5, "highest_NQR_line_MHz": 9.24}}}, "ground_state": {"method": "r²SCAN", "program": "dft", "energy_above_hull_meV_per_atom": 0, "magnetic_order": "none"}, "notes_on_the_results": {"notes": ["In 10²¹ V/m², Vzz comes out as +1.54 (asymmetry 0.10) at Pd and −14.1 (asymmetry 0.00) at Pt. That isn't given as a value, since it's what is left of large parts that cancel, on which our codes have disagreed.", "At As, a coarser mesh of k-points changes the gradient by 7%.", "By Löwdin's projections, As's p orbital along the axis of Vzz holds 1.16 electrons, and the two across it 1.19 each on average. These counts move charge from anions to cations, so they compare only between sites with like neighbours, and to about 0.03 electron. In our tests an imbalance of under 0.2 electron followed the gradient poorly.", "At Mg, a coarser mesh of k-points may change the gradient by up to a quarter, or by 0.04 × 10²¹ V/m² where it is small."]}, "run_times": {"this_property": ["r²SCAN single point with electric field gradients (7 atoms, 3,584 k-points): 12 s on 16 vCPUs (AMD EPYC).", "r²SCAN single point with electric field gradients (7 atoms, 1,690 k-points): 25 s on 4 vCPUs (Intel Xeon).", "r²SCAN single point (7 atoms, 810 k-points): 19 s on 4 vCPUs (Intel Xeon).", "Together these used 6.1 vCPU-minutes."]}}